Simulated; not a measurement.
{"formula": "Ho4Ir7Ge6", "space_group": "Im-3m", "property": "optical response and colour of a metal", "method": {"name": "r²SCAN", "program": "our DFT code", "known_error": "In our tests on 21 metals, its reflectance near 633 nm missed the measured one by 4 percentage points in the median, but by 19 to 28 in copper, TiN and AuAl₂, and in an earlier test by 38 in VN."}, "notes": ["The spectrum is that of independent particles, without local fields or spin–orbit coupling. The free electrons' damping isn't calculated, but taken as 0.1 eV. The transitions between bands are smeared by 0.1 eV, and their lifetimes, which would smooth peaks and dips, are left out.", "A reflectance is a flat surface's at normal incidence, and the colour is that of its mirror reflection in daylight. They and ε are means over polarisations. The film is free-standing and has that mean ε, and the sunlight is AM1.5G. The sphere is far smaller than the wavelength, and a value for a range is a mean over photon energy. The dip is the lowest clear local minimum from 390 to 750 nm, and its place is only rough.", "The 4f electrons of Ho are held in the core, so every transition from or to them is missing.", "The lowest plasmon is taken as the first energy at which ε₁ rises through zero with an ε₂ under 2, or under 5 if that zero is sharp. The strongest peak of energy loss can lie far higher. Over 8 eV ε₁ often grazes zero, so the plasmon can be many eV wide, and another zero could have counted. Its energy hasn't been tested against measurement.", "The remaining notes are on the crystal's structure and ground state.", "Ho is calculated as trivalent, with its 4f electrons held in the core, so their moment and levels are left out. Its PAW file is pslibrary's, regenerated with an added f projector that was set by agreement with VASP.", "The ground state's values with spin–orbit coupling are our DFT code's without it, plus the changes that VASP finds in r²SCAN, since our DFT code can't add it with our PAW files that hold 4f electrons in the core."], "values": {"unscreened_plasma_energy_of_free_electrons_eV": 2.54, "lowest_plasmon_eV": 17.73, "interband_onset_eV": null, "reflectance_percent": {"450 nm": 50, "550 nm": 51, "633 nm": 47, "650 nm": 47}, "permittivity_at_633_nm": {"ε1": 21, "ε2": 16}, "dip_in_reflectance": {"wavelength_nm": 400, "reflectance_percent": 47}, "interband_ε2": {"0.5 eV": 27, "0.75 eV": 17, "1 eV": 5.9, "1.25 eV": 8.5, "1.5 eV": 11, "2 eV": 16, "3 eV": 18, "5 eV": 11}, "colour_CIELAB": {"L*": 76, "a*": -4, "b*": 0, "C*": 4}, "sunlight_absorbed_by_an_opaque_piece_percent": 54, "daylight_through_a_10_nm_film_percent": 18, "absorption_of_a_small_sphere_in_water_um2_per_um3": {"400 to 700 nm": 7.9, "700 to 1350 nm": 2.9}, "mean_interband_ε2_from_800_to_2500_nm": 12}, "structure": {"cell": {"a": 8.326}, "sites": [["Ho", "8c", 0.25, 0.25, 0.25], ["Ir", "2a", 0, 0, 0], ["Ir", "12d", 0.25, 0, 0.5], ["Ge", "12e", 0.3187, 0, 0]], "relaxed_in": "r²SCAN", "starting_structure": "a calculated one from the Materials Project"}, "ground_state": {"method": "r²SCAN", "program": "our DFT code", "energy_above_hull_meV_per_atom": 0, "magnetic_order_without_4f_moments": "none"}, "notes_on_the_results": {"notes": ["The mean ε₁ first rises through zero at 0.62 eV, but with an ε₂ of 19 that is too damped to count as a plasmon. The lowest zero that is sharp, or has little loss, is the plasmon at 17.73 eV.", "Up to 8 eV, the mean ε₂ of the transitions between bands has local peaks of 28 at 2.5 eV and 13 at 5.4 eV. It is already over 1 at 0.3 eV, the lowest energy that is looked at, so no onset is given. A clear window, in which it stays under 1 just above the plasmon, is looked for only where the plasmon lies under 5 eV.", "Between 0.5 and 5 eV, a small sphere of it in water absorbs with its most prominent peak at 0.92 eV, where its cross-section for each volume is 6.0 μm² per μm³ and ε is 4.4 + 10i. By 5 eV that cross-section has risen further, to 39. The sphere's plasmon needs ε₁ near −3.5 and a small ε₂."]}, "run_times": {"this_property": ["Our DFT code, r²SCAN single point with independent-particle optics (17 atoms, 6×6×6 k-mesh, 266 bands, k·p interpolation between the k-points): 2.1 min on 4 vCPUs (AMD EPYC)."]}}